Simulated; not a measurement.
{"formula": "Ba3La2UN6", "space_group": "C2/m", "property": "relaxed structure and formation energy", "method": {"name": "r²SCAN", "program": "our DFT code", "known_error": "On compounds of Pa to Cm in our tests, with or without rVV10, it missed over 50 measured formation enthalpies by 0.07 to 0.08 eV per atom and 147 volumes by 2.2% on average. Its competing phases and elements may have used any of our builds. Put on one zero, their energies agreed within 0.13 meV per atom in nine of ten, but about one magnetic run in fifty ended in another state."}, "notes": ["A learned potential took the relaxation's first steps, and DFT finished it. No distortion of lower symmetry was looked for, except any that an order of spins or orbitals brings, so the crystal may be unstable against one.", "The values with spin–orbit coupling rest on a further run, with no atom moved. All the others leave it out. With Pa to Cm we haven't tested the coupling's effect on the formation energy against measurement, and it can differ much between functionals and between programs.", "The hull is built from a list of measured and predicted phases of these elements, in the same method. Most of those were relaxed by a learned potential and then loosely by DFT, which in a few left the potential's cell as it was.", "In our tests the cohesive energies of Th to Cm missed by up to 1 eV per atom.", "A label such as Ba1 counts that element's sites, in the structure's order.", "The formation energy is relative to bcc Ba, double hcp La, α-U and N₂ molecules.", "Our list of phases has no other structure of this formula, so none was compared.", "In our tests against measurement, r²SCAN bound U₂N₃ too strongly, by 0.12 to 0.15 eV per atom, though it had UN's formation energy right.", "Uranium has no stable isotope, so this crystal is radioactive.", "With spin–orbit coupling a gap in r²SCAN is usually too narrow, so it needn't be nearer the real one than the gap without."], "caution": "Some of these results are doubtful; see the notes after them.", "structure": {"cell": {"a": 6.473, "b": 11.2, "c": 6.706, "beta": 108.18}, "sites": [["Ba", "2a", 0, 0, 0], ["Ba", "4g", 0, 0.3345, 0], ["La", "4h", 0, 0.1662, 0.5], ["U", "2d", 0, 0.5, 0.5], ["N", "4i", 0.2709, 0, 0.7067], ["N", "8j", 0.2075, 0.3569, 0.6893]], "relaxed_in": "r²SCAN", "before_relaxation": {"source": "a calculated one from the Alexandria database", "space_group": "C2/m", "cell": {"a": 6.51, "b": 11.271, "c": 6.738, "beta": 108.16}, "sites": [["Ba", "2a", 0, 0, 0], ["Ba", "4g", 0, 0.3346, 0], ["La", "4h", 0, 0.1663, 0.5], ["U", "2d", 0, 0.5, 0.5], ["N", "4i", 0.2693, 0, 0.7052], ["N", "8j", 0.2073, 0.3565, 0.6869]]}}, "values": {"formation_energy_eV_per_atom": -1.26, "energy_above_hull_meV_per_atom": 0, "cohesive_energy_eV_per_atom": 5.27, "band_gap_eV": 0.44, "gap_is_direct": true, "least_direct_gap_eV": 0.44, "density_g_per_cm3": 7.28, "volume_Å3_per_atom": 19.24, "magnetic_order": "none", "formation_energy_with_spin_orbit_eV_per_atom": -1.278, "band_gap_with_spin_orbit_eV": 0.32, "least_direct_gap_with_spin_orbit_eV": 0.32, "dimensions_of_bonding": 3, "is_polar": false, "nearest_neighbours_Å": {"U–N": 2.22, "La–N": 2.6, "Ba–N": 2.77}, "neighbours": {"Ba1": "6 N (4 at 2.83 and 2 at 3.02 Å) [BaN₆ octahedron, angles 69 to 111°]", "Ba2": "6 N (2 at 2.77, 2 at 2.82 and 2 at 3.17 Å) [BaN₆ octahedron, uneven bonds, angles 72 to 103°]", "La": "6 N (2 at 2.60, 2 at 2.63 and 2 at 2.64 Å), 3 La (1 at 3.72 and 2 at 3.74 Å) and 3 U (2 at 3.73 and 1 at 3.74 Å) [LaN₆ octahedron, angles 71 to 101°]", "U": "6 N (4 at 2.22 and 2 at 2.32 Å) and 6 La (4 at 3.73 and 2 at 3.74 Å) [UN₆ octahedron]", "N1": "1 U at 2.32 Å, 2 La at 2.64 Å and 3 Ba (2 at 2.77 and 1 at 3.02 Å)", "N2": "1 U at 2.22 Å, 2 La at 2.60 and 2.63 Å and 3 Ba (1 at 2.82, 1 at 2.83 and 1 at 3.17 Å)"}, "shortest_distances_of_other_pairs_Å": {"Ba–Ba": 3.71, "Ba–U": 3.83, "Ba–La": 3.84}, "lowest_mixture_of_other_formulas": [{"formula": "La2UN4", "space_group": "Pbam", "share_of_atoms": 0.583, "formation_energy_eV_per_atom": -1.7, "structure_is_from": "Alexandria"}, {"formula": "Ba12N7", "space_group": "P2/m", "share_of_atoms": 0.372, "formation_energy_eV_per_atom": -0.624, "structure_is_from": "our own calculations"}, {"formula": "BaN2", "space_group": "C2/c", "share_of_atoms": 0.044, "formation_energy_eV_per_atom": -0.68, "structure_is_from": "the Materials Project"}], "energy_above_that_mixture_meV_per_atom": -5}, "repeats": [{"of": "relaxation and ground state", "report": ["VASP relaxed Ba₃La₂UN₆ again in r²SCAN, from our DFT code's structure but with its own starting spins, with VASP's own PAW files and energies of the elements. Our DFT code's values are in brackets.", "It has space group C2/m, with a = 6.471 Å (6.473 Å), b = 11.196 Å (11.200 Å), c = 6.706 Å (6.706 Å), β = 108.16° (108.18°), and no atom shifted by more than 0.002 Å within the cell.", "Formation energy: −1.270 eV per atom (−1.260).", "Volume: 19.24 Å³ per atom (19.24).", "Gap: 0.44 eV (0.44)."], "run_times": {"this_calculation": ["The learned potential PET-OMat, finite-difference Hessian to precondition DFT's relaxation (12 atoms): 12 s on 4 vCPUs (AMD EPYC)."]}}], "notes_on_the_results": {"notes": ["With a gap as narrow as this crystal's, r²SCAN can put the wrong valley lowest, as it does in Ge.", "Through its 6 N, each Ba shares edges with 6 Ba, 4 La and 2 U, and corners with 4 La and 2 U. Through its 6 N, La shares edges with 6 Ba, 3 La and 3 U, and corners with 6 Ba. Through its 6 N, U shares edges with 6 Ba and 6 La, and corners with 6 Ba.", "The relaxed crystal is itself among the listed phases, one from Alexandria.", "No moments survive from a start with parallel spins.", "The band gap is direct, at the zone-boundary point k = (0.5, 0.5, −0.5). Here k is in the reciprocal axes of the conventional cell.", "Spin–orbit coupling changes the gap by at most a third, and on average narrows the direct gaps by under a third of the least one, so the bands are taken not to be inverted by it.", "In r²SCAN, a gap as narrow as this crystal's is often half the real one, or less."]}, "run_times": {"relaxation_and_ground_state": ["The learned potential PET-OMat, first guess at the structure, which DFT may not use (12 atoms): 14 s on 4 vCPUs (AMD EPYC).", "Our DFT code, r²SCAN single point, 4 runs (12 atoms): from 23 s (36 k-points, spin-polarised) to 42 s (180 k-points) on 4 vCPUs (Intel Xeon), summing to 2.1 min.", "Our DFT code, r²SCAN relaxation (12 atoms, 84 k-points, 8 steps): 49 s on 16 vCPUs (Intel Xeon).", "Our DFT code, r²SCAN single point with band energies (12 atoms, 96 k-points, bands at 196 k-points): 22 s on 16 vCPUs (Intel Xeon).", "Our DFT code, r²SCAN single point with band energies, 2 runs (12 atoms, 96 k-points): 33 s (bands at 34 k-points) and 39 s (bands at 27 k-points) on 4 vCPUs (Intel Xeon).", "Our DFT code, r²SCAN+SOC single point with band energies, 2 runs (12 atoms, 60 k-points): 46 s (with a search for the band edges over many further k-points) and 56 s (bands at 11 k-points) on 16 vCPUs (Intel Xeon).", "Together these used 60 vCPU-minutes."]}}